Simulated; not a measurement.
{"formula": "CoPdP", "space_group": "P4/nmm", "property": "vacancy", "of": {"defect": "P vacancy", "charge": 0}, "method": {"name": "r²SCAN supercell, relaxed in a fixed cell", "program": "dft", "known_error": "In 25 pure metals the vacancy's energy was 0.3 eV from the measured one on average and up to 1.1 eV off; no alloy or metallic compound was checked, and of magnetic compounds only two oxides, whose O vacancies were 0.3 and 0.9 eV too high."}, "notes": ["It is in a supercell of 60 atoms that repeats every 9.9 Å.", "In the compound the chemical potential of P is at most its element's, and wherever it is lower, the vacancy costs less by as much."], "caution": "Some of these results are doubtful; see the notes after them.", "values": {"formation_energy_with_its_atom_put_in_its_element_eV": 3.03, "the_same_with_no_atom_moved_eV": 3.3, "element_as": "black P (space group Cmce; measured enthalpies usually start from red P or else from white P, which lies higher)", "change_of_net_moment_muB": 0.0}, "structure": {"origin_choice": 2, "cell": {"a": 3.584, "c": 5.801}, "sites": [["Co", "2a", 0.75, 0.25, 0], ["Pd", "2c", 0.25, 0.25, 0.3808], ["P", "2c", 0.25, 0.25, 0.7806]], "relaxed_in": "r²SCAN", "starting_structure": "a calculated one from the Materials Project"}, "ground_state": {"method": "r²SCAN", "program": "dft", "energy_above_hull_meV_per_atom": 0, "magnetic_order": "none"}, "notes_on_the_results": {"notes": ["The energy with no atom moved is rough, since it adds the gain by relaxing as found on the relaxation's coarser k-points.", "Relaxing moves the nearest atoms: 4 Co by 0.02 Å outwards; 1 Pd by 0.10 Å outwards.", "The defect shifts the Fermi level of so small a cell, so the energy can lie 0.5 eV above a lone defect's.", "The final run's finer k-points lowered the vacancy's energy by 0.09 eV, which is included. A learned potential (PET-OMat) gave DFT its first guess, and found no other low minimum by pushing the atoms around this vacancy."]}, "run_times": {"this_property": ["The learned potential PET-OMat, relaxations of a supercell with a vacancy (59 atoms, 1 defect position): 26 s on 16 vCPUs (AMD EPYC).", "r²SCAN relaxation in a fixed cell, 2 runs (3×3×3 k-mesh): 37 s (59 atoms, 4 steps) and 39 s (60 atoms, 6 steps) on 16 vCPUs (AMD EPYC).", "r²SCAN single point, 4 runs (59 atoms): from 25 s (3×3×3 k-mesh) to 98 s (192 k-points) on 16 vCPUs (AMD EPYC), summing to 4.0 min.", "r²SCAN single point, 2 runs (6 atoms): 8 s (270 k-points) and 25 s (1,920 k-points) on 4 vCPUs (AMD EPYC).", "Together these used 94 vCPU-minutes.", "Its runs, timed or not, include those on the perfect crystal, but not any shared ones behind its element's energy."]}}